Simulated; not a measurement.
{"formula": "AgIn2AsTe2", "space_group": "I-4m2", "property": "refractive index and optical absorption", "method": {"name": "r²SCAN+rVV10 by independent particles, moved to HSE06's gap, without excitons, local fields, phonons or spin–orbit coupling", "program": "dft"}, "notes": ["The remaining notes are on the crystal's structure and ground state.", "r²SCAN+rVV10 puts Cu's and Ag's filled d levels too high, so such a compound's gap is typically 0.6 to 1.1 eV too narrow, and can close.", "With spin–orbit coupling a gap in r²SCAN+rVV10 is usually too narrow, so it needn't be nearer the real one than the gap without."], "caution": "Some of these results are doubtful; see the notes after them.", "values": {"refractive_index_at_589_nm": null, "onset_of_direct_absorption_at_1_per_μm_eV": null}, "structure": {"cell": {"a": 4.424, "c": 19.357}, "sites": [["Ag", "2a", 0, 0, 0], ["In", "4e", 0, 0, 0.326], ["As", "2c", 0, 0.5, 0.25], ["Te", "4f", 0, 0.5, 0.585]], "relaxed_in": "r²SCAN+rVV10", "starting_structure": "a calculated one, made by putting other elements into a structure from the Materials Project or the Crystallography Open Database and relaxing it with the learned potential PET-OMat"}, "ground_state": {"method": "r²SCAN+rVV10", "program": "dft", "energy_above_hull_meV_per_atom": 12, "magnetic_order": "none"}, "notes_on_the_results": {"notes": ["The unshifted direct gap is under 0.15 eV. The dipoles grow as one over that gap, and a shift doesn't shrink them, so the absorption near the edge can be far too high. So none of the figures in these notes is given as a value.", "Optical spectrum by independent particles, in the DFT code with r²SCAN+rVV10, without excitons, local fields, phonons or spin–orbit coupling. Every transition is moved up by 0.40 eV, which makes the least direct gap 0.52 eV, as in HSE06. That is also its band gap.", "The transition across r²SCAN+rVV10's least direct gap, at Γ, is allowed: its Kane energy 2|p|²/m is 5.1 eV, as a mean over polarisations (7.7 across c and 0.00 along c). That is summed over the 2 transitions within about 0.03 eV of the lowest.", "Averaged over polarisations, absorption reaches 1 per μm (10⁴ cm⁻¹) at 0.55 eV, which is 0.03 eV above the band gap of 0.52 eV, and 10 per μm at 1.74 eV. At 589 nm (2.10 eV) it is 15 per μm.", "Some polarisation reaches 1 per μm at 0.53 eV, and at 0.84 eV all of them do, a spread of 0.31 eV. By axis, it is first reached at 0.53 eV across c and 0.84 eV along c.", "Up to 8 eV, the mean ε₂ has a peak of 14 at 4.6 eV.", "With the ions held, the mean permittivity is 10.62 in the static limit, for a long-wave index of 3.26 and a birefringence of 0.010. At 589 nm the mean refractive index is 3.47 (3.27 across c and 3.85 along c), with a birefringence of 0.577. That photon's energy lies above the direct gap, so the index there is the real part of a complex one, and can change fast with the wavelength. The mean index rises by 0.0279 from 656 to 486 nm, for an Abbe number of 88.4, which doesn't count, since the crystal absorbs at or near those wavelengths.", "Sunlight (AM1.5G) offers 66.3 mA/cm² above the band gap of 0.52 eV, of which a film 500 nm thick on a mirror, with no reflection at its front, absorbs 62.9. With only the radiative loss of a perfect absorber with that gap, the film's efficiency would be 14.8%.", "The shift exceeds the gap that it corrects, so the strength of the absorption near the edge is uncertain. If p, d or f levels of Te form a band edge, spin–orbit coupling mixes them, which can shrink the spread between polarisations."], "on_the_method": {"known_error": "Our tests don't cover a spectrum that fails its checks."}}, "run_times": {"this_property": ["HSE06 single point with band energies, 2 runs (6 atoms, 72 k-points): 25 s (bands at 1 k-point) and 33 s (bands at 3 k-points) on 16 vCPUs (AMD EPYC).", "HSE06 single point (6 atoms, 72 k-points): 22 s on 16 vCPUs (Intel Xeon).", "r²SCAN+rVV10 single point with independent-particle optics, 2 runs (6 atoms, 243 k-points): 35 s (1 k-point for the optics, 9 empty bands) and 5.7 min (34 empty bands) on 4 vCPUs (Intel Xeon).", "Together these used 47 vCPU-minutes."]}}